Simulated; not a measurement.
{"formula": "Nb2MnCo9", "space_group": "P4/mmm", "property": "optical response and colour of a metal", "method": {"name": "r²SCAN", "program": "dft", "known_error": "In our tests on 21 metals, its reflectance near 633 nm missed the measured one by 4 percentage points in the median, but by 19 to 28 in copper, TiN and AuAl₂, and in an earlier test by 38 in VN."}, "notes": ["The spectrum is that of independent particles, without local fields or spin–orbit coupling. The free electrons' damping isn't calculated, but taken as 0.1 eV. The transitions between bands are smeared by 0.1 eV, and their lifetimes, which would smooth peaks and dips, are left out.", "A reflectance is a flat surface's at normal incidence, and the colour is that of its mirror reflection in daylight. They and ε are means over polarisations. The film is free-standing and has that mean ε, and the sunlight is AM1.5G. The sphere is far smaller than the wavelength, and a value for a range is a mean over photon energy.", "These are the figures of the magnetic order that is given, and can change much with that order. The plasma energy and colour can be far off if the moments are false.", "The lowest plasmon is taken as the first energy at which ε₁ rises through zero with an ε₂ under 2, or under 5 if that zero is sharp. The strongest peak of energy loss can lie far higher. Over 8 eV ε₁ often grazes zero, so the plasmon can be many eV wide, and another zero could have counted. Its energy hasn't been tested against measurement.", "The remaining notes are on the crystal's structure and ground state.", "r²SCAN puts the magnetic metals Cr, Fe and Co too low in energy beside many of their compounds, so one that has been made can seem unstable, most of all where that element is among its competing phases.", "r²SCAN can give a metal moments that are too large, or that the real one lacks, and can choose the wrong order."], "values": {"unscreened_plasma_energy_of_free_electrons_eV": 3.25, "least_unscreened_plasma_energy_over_polarisations_eV": 2.77, "polarisation_of_plasmon_and_onset": "across c", "lowest_plasmon_eV": 15.77, "interband_onset_eV": null, "reflectance_percent": {"450 nm": 63, "550 nm": 62, "633 nm": 62, "650 nm": 62}, "permittivity_at_633_nm": {"ε1": 3.4, "ε2": 37}, "interband_ε2": {"0.5 eV": 61, "0.75 eV": 52, "1 eV": 54, "1.25 eV": 50, "1.5 eV": 37, "2 eV": 36, "3 eV": 22, "5 eV": 7.6}, "colour_CIELAB": {"L*": 83, "a*": 0, "b*": -1, "C*": 1}, "sunlight_absorbed_by_an_opaque_piece_percent": 37, "daylight_through_a_10_nm_film_percent": 12, "width_of_hyperbolic_range_eV": 0.0, "absorption_of_a_small_sphere_in_water_um2_per_um3": {"400 to 700 nm": 8.8, "700 to 1350 nm": 3.2}, "mean_interband_ε2_from_800_to_2500_nm": 50}, "structure": {"cell": {"a": 3.598, "c": 11.027}, "sites": [["Nb", "2g", 0, 0, 0.3371], ["Mn", "1a", 0, 0, 0], ["Co", "1c", 0.5, 0.5, 0], ["Co", "2e", 0, 0.5, 0.5], ["Co", "2h", 0.5, 0.5, 0.3354], ["Co", "4i", 0, 0.5, 0.1626]], "relaxed_in": "r²SCAN", "starting_structure": "a calculated one from the Alexandria database"}, "ground_state": {"method": "r²SCAN", "program": "dft", "energy_above_hull_meV_per_atom": 123, "magnetic_order": "ferromagnetic"}, "notes_on_the_results": {"notes": ["The free electrons' plasma energy is 3.25 eV (3.5 across c and 2.8 along c). The plasmon is given for light polarised across c, where the crystal conducts best. That polarisation's ε₁ first rises through zero at 0.44 eV, but with an ε₂ of 72 that is too damped to count as a plasmon. The lowest zero that is sharp, or has little loss, is the plasmon at 15.77 eV.", "For light polarised across c, the ε₂ of the transitions between bands is already over 1 at 0.3 eV, the lowest energy that is looked at, so no onset is given. A clear window, in which it stays under 1 just above the plasmon, is looked for only where the plasmon lies under 5 eV.", "The absorption of a small sphere of it in water has no strong, clear peak between 0.5 and 5 eV, but rises to 59 μm² per μm³ by 5 eV. The sphere's plasmon needs ε₁ near −3.5 and a small ε₂.", "From 2.02 eV to 2.23 eV, ε₁ is negative for one polarisation and positive for another, and that is the widest of several such stretches. But to count as hyperbolic it has to be larger in size than ε₂ in both, and no such range is 0.05 eV wide. Within that stretch it comes nearest at 2.12 eV, where ε is 2.5 + 37i across c and −2.2 + 32i along c."]}, "run_times": {"this_property": ["r²SCAN single point with independent-particle optics (12 atoms, 784 k-points, 196-point k-mesh for the optics, 211 bands, k·p interpolation between the k-points, spin-polarised): 92 s on 16 vCPUs (AMD EPYC)."]}}